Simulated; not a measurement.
{"material": "amorphous SiO₂/largely crystalline HfO₂ with an oxide layer of 75% Ca and 25% V", "family": "dipole layers between amorphous silica and largely crystalline hafnia", "design": {"dopant": "Ca", "codopant": "V", "share": 25}, "added_cations_1e14_per_cm2": {"Ca": 5.44, "V": 1.81}, "method": "Learned potentials made this structure. NEP89 quenched the two films, and PET-MAD relaxed them, and then, with every mass set to 25 u, melted the middle of the stack at 5000 K, held it at 3200 K for 4.5 ps, cooled it to 1400 K in 9 ps and then to 100 K, and relaxed it. r²SCAN at 500 eV (PAW, Γ point, dipole correction) then relaxed it for up to 12 steps, towards 0.12 eV/Å. Atoms tagged 0 stayed where the potentials put them, and those tagged 2 moved as one body. The undoped stacks' and crystalline oxides' values were calculated beforehand in the DFT code, with the same PAW files. A threshold shift is the vacuum step of a blank, which is the same stack with a layer of HfO₂, less this stack's.", "check_against_measurements": "This method missed its check: for six elements, differences between mean shifts were 0.32 V off, where 0.25 was allowed and predicting no change gives 0.44. That supports a large change's direction, and not its size. The other quantities are unchecked. No measured shift was compared for Ca. No measured shift was compared for V.", "limits": "There is no silicon channel, gate metal or fixed charge, and the layer was put at the interface by hand. The potentials have no explicit long-range electrostatics. PET-MAD's energies favour large dipoles more than r²SCAN's do, so it probably exaggerates differences between layers. The slab's free faces can set its gap. The melt's height is fixed by an assumed volume for each oxide, which the added thickness mostly repeats.", "note": "This is one small glass. Its step scatters from glass to glass by 0.6 to 1.2 V, depending on the layer, so only the mean of many is a prediction. A state's shares are as the DFT code divides it among the atoms, and another division would give other shares.", "zero_of_the_shifts": "The blank only adds HfO₂ to HfO₂, which should shift nothing, yet its vacuum step lies 0.26 ± 0.05 V from that of the stack with no layer, for an unknown cause. So the zero of these shifts is unsure by about that much, and those from the blank were mostly more negative than the measured ones.", "threshold_shift_of_all_cells_V": {"mean": -0.585, "standard_error": 0.078, "cells": 127, "mean_from_the_stack_with_no_layer": -0.326}, "r2SCAN": {"vacuum_step_hafnia_less_silica_eV": 0.088, "slab_gap_eV": 1.426, "highest_filled_state_shares": {"O": 0.95, "Si": 0.0, "Hf": 0.05, "Ca": 0.0, "V": 0.0}, "lowest_empty_state_shares": {"O": 0.26, "Si": 0.02, "Hf": 0.0, "Ca": 0.0, "V": 0.73}, "threshold_shift_V": -1.929, "largest_force_left_eV_per_angstrom": 0.098, "dopants": {"Ca": {"effective_coordination_number": 4.82, "oxygen_bond_angstrom": 2.349, "share_of_its_oxygens_on_Si": 0.48, "share_of_its_oxygens_on_Hf": 0.68}, "V": {"effective_coordination_number": 3.52, "oxygen_bond_angstrom": 1.694, "share_of_its_oxygens_on_Si": 0.38, "share_of_its_oxygens_on_Hf": 0.25}}, "Si_O_Si_bridges": 40, "oxygens_on_one_Si": 15, "O_O_bonds": 0}, "structure_from_the_learned_potentials": {"cell_angstrom": [10.5, 10.5, 29.0], "elements": "O Si O Si O O Si Si O Si O Si O O O O Si O O O O Si Si O O O Si O O O O O Si O O O O Si O O O O Si O O Si Si Si O O O Si O O Si O O O O O O Si Si O O O O O Si Si Si Si O Hf O O Hf O O O Hf Hf O O O Hf O Hf O Hf O O Hf O O O O Hf O O O O O Hf Hf O O Hf Hf O O Hf Hf O Hf O O Hf O O O O O O O O Hf O Hf O Hf O O O O O O Hf O O O Hf Hf Hf O Ca O O Ca V O O Ca Ca O Ca O O O V O O Ca", "tags": "0011100001111100010101111001100101010111011010111111001101100000000000111122222221121211112122221211111121212222222221211112222111221212111121111111111111111111111", "positions_angstrom": [[10.264, 2.8, 5.418], [2.263, 7.018, 6.962], [3.657, 9.064, 9.717], [5.401, 9.786, 15.308], [5.481, 7.538, 12.653], [3.798, 2.827, 8.207], [10.419, 5.594, 7.457], [8.931, 3.667, 5.926], [3.517, 6.931, 5.959], [5.947, 9.054, 12.466], [4.225, 1.019, 10.041], [4.744, 2.439, 9.483], [7.218, 3.775, 11.277], [4.022, 9.716, 16.112], [2.628, 7.058, 8.542], [5.298, 7.05, 7.783], [6.586, 6.3, 8.375], [6.236, 0.644, 15.597], [7.691, 7.498, 8.44], [9.025, 6.531, 10.6], [1.378, 5.684, 6.779], [10.009, 2.865, 14.141], [2.182, 1.791, 14.378], [8.986, 2.531, 9.884], [0.563, 0.599, 10.739], [4.754, 1.205, 6.265], [3.985, 2.627, 6.602], [5.772, 9.601, 10.955], [10.041, 1.747, 12.911], [5.816, 10.239, 8.236], [1.142, 0.468, 6.048], [2.128, 1.367, 12.788], [9.658, 3.0, 8.488], [3.548, 2.527, 14.739], [2.437, 2.69, 6.054], [5.327, 5.047, 12.465], [10.167, 6.987, 8.234], [5.844, 4.65, 10.993], [4.641, 3.653, 10.536], [5.19, 9.966, 13.617], [7.506, 3.908, 5.14], [1.289, 8.452, 10.622], [4.91, 10.079, 9.688], [3.308, 9.922, 7.358], [7.595, 1.224, 11.789], [5.055, 7.336, 6.195], [0.075, 9.546, 10.813], [9.062, 7.504, 9.363], [6.177, 5.743, 9.867], [6.389, 2.175, 9.419], [9.365, 9.058, 9.842], [5.314, 6.221, 13.58], [1.452, 8.335, 6.454], [1.031, 9.946, 8.454], [2.196, 8.555, 9.294], [0.934, 3.257, 11.261], [5.306, 8.948, 5.972], [4.022, 6.327, 14.542], [7.534, 9.162, 12.683], [5.923, 6.235, 5.33], [10.247, 4.506, 8.64], [1.723, 9.815, 7.032], [6.281, 4.722, 5.901], [6.855, 5.044, 7.39], [4.933, 3.802, 5.973], [8.547, 2.899, 7.309], [9.44, 5.187, 6.236], [0.447, 2.175, 7.902], [0.943, 2.064, 6.333], [4.836, 10.209, 6.93], [0.886, 1.79, 11.804], [7.527, 2.305, 10.585], [10.035, 8.55, 16.873], [2.462, 1.122, 19.671], [0.633, 6.398, 23.797], [0.628, 8.84, 23.858], [9.383, 2.452, 23.435], [2.379, 6.447, 21.838], [4.129, 6.397, 23.795], [2.38, 1.2, 21.854], [2.379, 7.693, 23.427], [5.124, 6.643, 16.415], [8.647, 0.148, 14.432], [9.38, 9.172, 22.045], [4.142, 10.456, 20.15], [5.882, 2.452, 23.436], [6.721, 3.13, 15.068], [5.938, 1.321, 19.713], [7.661, 5.335, 20.179], [2.838, 6.598, 19.384], [5.877, 6.451, 21.837], [2.421, 5.105, 18.197], [0.632, 5.034, 22.32], [2.38, 3.918, 22.038], [7.631, 8.84, 23.86], [0.631, 3.596, 23.854], [4.539, 7.849, 19.729], [9.38, 7.696, 23.428], [6.45, 6.833, 17.853], [4.238, 5.184, 20.074], [8.087, 7.998, 19.618], [2.45, 2.419, 18.121], [4.175, 2.412, 20.041], [9.886, 7.009, 19.886], [4.13, 10.286, 22.336], [0.106, 5.136, 20.194], [9.383, 6.448, 21.841], [8.977, 4.149, 19.082], [7.632, 10.288, 22.338], [5.882, 3.922, 22.041], [7.632, 1.154, 23.813], [2.381, 2.45, 23.436], [0.63, 10.286, 22.337], [9.384, 3.918, 22.036], [7.634, 5.034, 22.317], [0.634, 1.153, 23.813], [4.128, 8.838, 23.856], [9.219, 1.074, 19.714], [4.132, 1.152, 23.812], [1.088, 3.115, 14.566], [3.572, 7.49, 17.471], [7.564, 0.054, 20.287], [4.634, 4.793, 16.844], [5.882, 9.176, 22.048], [7.634, 3.597, 23.851], [5.881, 1.204, 21.854], [5.88, 7.694, 23.427], [9.27, 2.549, 15.531], [7.219, 2.012, 16.743], [5.933, 10.312, 18.248], [4.13, 5.034, 22.319], [2.379, 9.173, 22.045], [1.155, 7.704, 19.54], [9.381, 1.199, 21.855], [5.74, 2.497, 17.982], [7.629, 6.4, 23.791], [10.259, 2.649, 18.941], [3.951, 3.755, 18.522], [0.582, 0.286, 20.174], [9.02, 6.397, 15.454], [4.13, 3.595, 23.852], [7.996, 4.615, 15.265], [4.205, 9.348, 18.32], [6.415, 6.943, 19.819], [7.767, 2.583, 19.751], [5.427, 1.978, 13.772], [8.081, 4.003, 17.221], [6.481, 5.899, 14.687], [2.64, 4.744, 15.652], [10.162, 6.891, 16.588], [9.267, 4.223, 13.637], [2.412, 10.186, 18.219], [9.735, 4.672, 11.335], [7.747, 9.058, 17.46], [1.55, 0.651, 15.31], [0.429, 1.705, 16.979], [1.198, 6.634, 15.955], [10.076, 9.532, 12.391], [9.646, 6.039, 18.069], [8.672, 10.486, 12.865], [8.645, 0.779, 17.694], [6.205, 8.447, 15.702], [1.858, 9.075, 16.193]]}, "structure_after_r2SCAN": {"cell_angstrom": [10.5, 10.5, 29.0], "elements": "O Si O Si O O Si Si O Si O Si O O O O Si O O O O Si Si O O O Si O O O O O Si O O O O Si O O O O Si O O Si Si Si O O O Si O O Si O O O O O O Si Si O O O O O Si Si Si Si O Hf O O Hf O O O Hf Hf O O O Hf O Hf O Hf O O Hf O O O O Hf O O O O O Hf Hf O O Hf Hf O O Hf Hf O Hf O O Hf O O O O O O O O Hf O Hf O Hf O O O O O O Hf O O O Hf Hf Hf O Ca O O Ca V O O Ca Ca O Ca O O O V O O Ca", "tags": "0011100001111100010101111001100101010111011010111111001101100000000000111122222221121211112122221211111121212222222221211112222111221212111121111111111111111111111", "positions_angstrom": [[10.264, 2.8, 5.418], [2.263, 7.018, 6.962], [3.733, 9.039, 9.74], [5.62, 10.159, 15.13], [5.55, 7.77, 12.445], [3.798, 2.827, 8.207], [10.419, 5.594, 7.457], [8.931, 3.667, 5.926], [3.517, 6.931, 5.959], [6.088, 9.273, 12.379], [4.166, 1.023, 10.0], [4.712, 2.454, 9.51], [7.113, 3.796, 11.353], [4.257, 10.193, 15.944], [2.628, 7.058, 8.542], [5.298, 7.05, 7.783], [6.586, 6.3, 8.375], [6.55, 0.972, 15.318], [7.691, 7.498, 8.44], [9.005, 6.588, 10.594], [1.378, 5.684, 6.779], [10.166, 3.029, 14.031], [2.381, 2.022, 14.126], [8.939, 2.603, 9.88], [0.567, 0.668, 10.63], [4.754, 1.205, 6.265], [3.985, 2.627, 6.602], [5.947, 9.786, 10.857], [10.137, 1.897, 12.79], [5.816, 10.239, 8.236], [1.142, 0.468, 6.048], [2.242, 1.553, 12.551], [9.658, 3.0, 8.488], [3.749, 2.775, 14.416], [2.437, 2.69, 6.054], [5.246, 5.246, 12.39], [10.167, 6.987, 8.234], [5.779, 4.696, 10.988], [4.586, 3.672, 10.557], [5.316, 10.239, 13.458], [7.506, 3.908, 5.14], [1.322, 8.487, 10.6], [4.937, 10.121, 9.676], [3.308, 9.922, 7.358], [7.652, 1.334, 11.867], [5.055, 7.336, 6.195], [0.118, 9.61, 10.724], [9.064, 7.539, 9.348], [6.165, 5.736, 9.839], [6.358, 2.195, 9.477], [9.391, 9.092, 9.79], [5.343, 6.5, 13.414], [1.452, 8.335, 6.454], [1.031, 9.946, 8.454], [2.265, 8.554, 9.304], [0.96, 3.316, 10.975], [5.306, 8.948, 5.972], [4.088, 6.695, 14.394], [7.652, 9.313, 12.712], [5.923, 6.235, 5.33], [10.247, 4.506, 8.64], [1.723, 9.815, 7.032], [6.281, 4.722, 5.901], [6.855, 5.044, 7.39], [4.933, 3.802, 5.973], [8.547, 2.899, 7.309], [9.44, 5.187, 6.236], [0.447, 2.175, 7.902], [0.943, 2.064, 6.333], [4.836, 10.209, 6.93], [0.942, 1.897, 11.635], [7.511, 2.36, 10.634], [10.316, 8.914, 16.618], [2.724, 1.544, 19.427], [0.91, 6.808, 23.546], [0.905, 9.25, 23.607], [9.66, 2.862, 23.184], [2.656, 6.857, 21.587], [4.406, 6.807, 23.544], [2.657, 1.61, 21.603], [2.656, 8.103, 23.176], [5.278, 7.006, 16.225], [8.991, 0.13, 14.45], [9.657, 9.582, 21.794], [4.408, 10.876, 19.894], [6.159, 2.862, 23.185], [6.996, 3.463, 14.838], [6.207, 1.73, 19.468], [7.96, 5.736, 19.925], [3.076, 7.009, 19.207], [6.154, 6.861, 21.586], [2.684, 5.528, 18.008], [0.909, 5.445, 22.069], [2.657, 4.328, 21.788], [7.908, 9.25, 23.609], [0.908, 4.007, 23.603], [4.794, 8.256, 19.467], [9.657, 8.106, 23.177], [6.657, 7.082, 17.606], [4.546, 5.614, 19.83], [8.303, 8.37, 19.326], [2.724, 2.837, 17.865], [4.446, 2.827, 19.813], [10.108, 7.39, 19.629], [4.407, 10.697, 22.085], [0.365, 5.528, 19.921], [9.66, 6.858, 21.59], [9.265, 4.534, 18.809], [7.909, 10.698, 22.087], [6.159, 4.333, 21.79], [7.909, 1.565, 23.562], [2.658, 2.86, 23.185], [0.907, 10.697, 22.086], [9.661, 4.328, 21.786], [7.911, 5.444, 22.066], [0.911, 1.563, 23.562], [4.406, 9.248, 23.605], [9.478, 1.478, 19.483], [4.409, 1.562, 23.56], [1.261, 3.322, 14.331], [3.764, 7.922, 17.235], [7.823, 0.463, 20.043], [4.822, 5.128, 16.566], [6.159, 9.586, 21.798], [7.911, 4.007, 23.6], [6.158, 1.614, 21.603], [6.157, 8.104, 23.176], [9.492, 2.582, 15.391], [7.525, 2.35, 16.516], [6.193, 10.726, 17.986], [4.407, 5.444, 22.068], [2.656, 9.583, 21.794], [1.374, 8.105, 19.322], [9.658, 1.609, 21.604], [6.028, 2.903, 17.739], [7.906, 6.81, 23.54], [10.515, 3.023, 18.626], [4.221, 4.161, 18.302], [0.853, 0.712, 19.923], [9.173, 6.821, 15.168], [4.407, 4.005, 23.601], [8.129, 5.045, 15.04], [4.449, 9.783, 18.091], [6.644, 7.293, 19.56], [8.039, 2.992, 19.486], [5.699, 2.301, 13.564], [8.367, 4.373, 16.924], [6.572, 6.237, 14.459], [2.783, 5.02, 15.52], [10.355, 7.259, 16.302], [9.445, 4.411, 13.537], [2.637, 10.608, 17.984], [9.867, 4.779, 11.273], [8.007, 9.44, 17.214], [1.791, 0.874, 15.069], [0.714, 1.816, 16.809], [1.38, 6.917, 15.695], [10.186, 9.603, 12.317], [9.873, 6.425, 17.79], [8.853, 10.588, 12.886], [8.903, 1.078, 17.504], [6.358, 8.786, 15.533], [2.159, 9.319, 15.968]]}, "run_times": ["melt and quench of 2 cells with the learned potential PET-MAD, 64 runs (163 atoms): 2,409 to 5,309 s each on 4 vCPUs (AMD EPYC, Intel Xeon).", "r²SCAN relaxation, 127 runs (163 atoms): 123 to 1,104 s each on 16 vCPUs (AMD EPYC, Intel Xeon).", "HSE06 single point, 4 runs (163 atoms): 705 to 958 s each on 16 vCPUs (AMD EPYC, Intel Xeon)."]}